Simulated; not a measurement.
{"formula": "LiCd2MoF8", "space_group": "Cmmm", "property": "orbital make-up of the electronic states", "method": {"name": "r²SCAN+U (U = 2.7 eV on Mo), with Löwdin's projections of the states", "program": "our DFT code", "known_error": "In our tests on eleven compounds of Cr to Ni, VASP's U, which acts on other orbitals than our DFT code's, gave the d states 1 to 9 points more of the valence edge, in one made the lowest empty state another band's, and moved the d states' centre up by up to 0.4 eV and the anion's p down by up to 0.6 in the five where those were compared, while another choice of orbitals often changes a share by 10 to 60% of itself."}, "notes": ["Our DFT code projects the states on free atoms' orbitals, made orthogonal by Löwdin's method, and our own script averages over energy, so counts and shares are approximate.", "A shell's centre is the mean energy of the middle 80% of its filled states, over all its element's atoms, and its marks are the means around their 10% and 90% points. Its count includes its share of the bonds, so a formally empty shell has one too.", "What a shell has below the lowest energy that is counted, as in the 2s bands of N, O and F, is left out, so its count can be short.", "In our tests against measurement (in arXiv:1505.05245 and arXiv:2007.11150), r²SCAN put the d states of Zn and Cd 1.6 to 3.2 eV too high.", "Energies are from the valence-band top, and states are counted down to −12 eV, or −17 for Cd 4d. A shell may have gaps between its marks, so its centre is a mean and needn't be a level. Weight in a distant band can pull a mark far out, and the centre too.", "The U lowers the filled states of the shell that it acts on and raises the empty ones, so these figures depend on its size.", "The shares of the highest filled and the lowest empty state are means over any states that are degenerate with them. Those within 0.3 eV can differ, since a flatter band nearby can outweigh that state.", "The remaining notes are on the crystal's structure and ground state.", "The gap in r²SCAN+U may be too narrow, but a U on Mo or W can also open a gap in a crystal that is really a metal.", "r²SCAN+U can choose the wrong magnetic order, or give one to a crystal that really has none."], "caution": "Some of these results are doubtful; see the notes after them.", "structure": {"cell": {"a": 6.866, "b": 7.056, "c": 6.831}, "sites": [["Li", "2a", 0, 0, 0], ["Cd", "4l", 0, 0.5, 0.2356], ["Mo", "2d", 0, 0, 0.5], ["F", "4g", 0.283, 0, 0], ["F", "4h", 0.3011, 0, 0.5], ["F", "8n", 0, 0.1859, 0.2661]], "relaxed_in": "r²SCAN+U (U = 2.7 eV on Mo)", "starting_structure": "a calculated one from the Alexandria database"}, "values": {"filled_shells": {"Cd 4d": {"electrons_per_atom": 9.9, "centre_eV": -6.83, "lower_mark_eV": -7.6, "upper_mark_eV": -4.1}, "Mo 4d": {"electrons_per_atom": 3.8, "centre_eV": -2.31, "lower_mark_eV": -6.0, "upper_mark_eV": -0.1}, "F 2p": {"electrons_per_atom": 5.7, "centre_eV": -4.05, "lower_mark_eV": -6.2, "upper_mark_eV": -2.6}}, "shares_within_0.3_eV_of_the_valence_band_top_percent": {"Mo 4d": 68, "F 2p": 28, "the rest": 3}, "shares_within_0.3_eV_of_the_conduction_band_bottom_percent": {"F 2p": 6, "the rest": 93}, "shares_of_the_highest_filled_state_percent": {"Mo 4d": 65, "F 2p": 32, "Cd 4d": 1, "the rest": 1}, "shares_of_the_lowest_empty_state_percent": {"F 2p": 5, "the rest": 95}, "other_spins_edge_below_the_valence_band_top_eV": 2.31, "other_spins_edge_above_the_conduction_band_bottom_eV": 0.15, "top_and_bottom_have_opposite_spins": false}, "ground_state": {"method": "r²SCAN+U", "program": "our DFT code", "energy_above_hull_meV_per_atom": 38, "magnetic_order": "ferromagnetic", "kind_of_order_is_decided_in_this_method": false}, "notes_on_the_results": {"notes": ["The rest of the states lies in shells that aren't named, such as most elements' outer s, or in no orbital, as between the atoms. At the conduction-band bottom it is so large that the named shells are a poor description. Most metals' empty p shells aren't projected on, so their neighbours' counts and shares take in part of that weight.", "The remaining notes are on the crystal's structure and ground state.", "The crystal's relaxation began in space group P-1 with 12 atoms in the primitive cell, and ended within 0.03 Å of the higher symmetry of space group Cmmm.", "The magnetic order is undecided, since the lowest states are too close to rank with confidence.", "The gap depends on the order: in r²SCAN+U and on the same k-points, another state, with opposed spins and no net moment, has a gap that is 0.08 eV wider."]}, "run_times": {"this_property": ["Our DFT code, r²SCAN+U single point with density of states (12 atoms, 100 k-points, 968-point k-mesh for the density of states, spin-polarised): 19 s on 16 vCPUs (AMD EPYC)."]}}